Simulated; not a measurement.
{"formula": "ScZr4Ru5", "space_group": "P4/mmm", "property": "relaxed structure and formation energy", "method": {"name": "r²SCAN", "program": "dft", "known_error": "On alloys and other crystals with few anions or none in our tests, it missed measured formation enthalpies by 0.05 eV per atom and volumes by 1.5% on average. Its competing phases and elements may have used any of our builds. Put on one zero, their energies agreed within 0.13 meV per atom in nine of ten, but about one magnetic run in fifty ended in another state."}, "notes": ["A learned potential took the relaxation's first steps, and DFT finished it. No distortion of lower symmetry was looked for, except any that an order of spins or orbitals brings, so the crystal may be unstable against one.", "The hull is built from a list of measured and predicted phases of these elements, in the same method. Most of those were relaxed by a learned potential and then loosely by DFT, which in a few left the potential's cell as it was.", "In our tests the cohesive energies of 22 transition metals missed by 0.4 eV per atom on average, and a compound carries its elements' errors in proportion.", "The states at the Fermi level are averaged over about 0.1 eV.", "A label such as Zr1 counts that element's sites, in the structure's order.", "The formation energy is relative to hcp Sc (ferromagnetic in r²SCAN, unlike the real metal; the moments lower that metal by about 40 meV per Sc atom), ω-Zr (lower in r²SCAN than its usual form) and hcp Ru.", "Our list of phases has no other structure of this formula, so none was compared."], "structure": {"cell": {"a": 3.25, "c": 16.244}, "sites": [["Sc", "1a", 0, 0, 0], ["Zr", "2g", 0, 0, 0.1961], ["Zr", "2g", 0, 0, 0.3989], ["Ru", "1d", 0.5, 0.5, 0.5], ["Ru", "2h", 0.5, 0.5, 0.1015], ["Ru", "2h", 0.5, 0.5, 0.3001]], "relaxed_in": "r²SCAN", "before_relaxation": {"source": "a calculated one from the Open Quantum Materials Database", "space_group": "P4/mmm", "cell": {"a": 3.264, "c": 16.313}, "sites": [["Sc", "1a", 0, 0, 0], ["Zr", "2g", 0, 0, 0.1961], ["Zr", "2g", 0, 0, 0.3988], ["Ru", "1d", 0.5, 0.5, 0.5], ["Ru", "2h", 0.5, 0.5, 0.1009], ["Ru", "2h", 0.5, 0.5, 0.2999]]}}, "values": {"formation_energy_eV_per_atom": -0.727, "energy_above_hull_meV_per_atom": 9, "cohesive_energy_eV_per_atom": 6.55, "band_gap_eV": 0.0, "states_at_fermi_level_per_eV_per_atom": 0.26, "unenhanced_sommerfeld_coefficient_mJ_per_K2_per_mol_of_atoms": 0.61, "density_g_per_cm3": 8.86, "volume_Å3_per_atom": 17.15, "magnetic_order": "none", "dimensions_of_bonding": 3, "is_polar": false, "nearest_neighbours_Å": {"Zr–Ru": 2.76, "Sc–Ru": 2.83}, "neighbours": {"Sc": "8 Ru at 2.83 Å, 2 Zr at 3.19 Å and 4 Sc at 3.25 Å", "Zr1": "8 Ru (4 at 2.76 and 4 at 2.85 Å), 1 Sc at 3.19 Å and 5 Zr (4 at 3.25 and 1 at 3.29 Å)", "Zr2": "8 Ru (4 at 2.80 and 4 at 2.82 Å) and 6 Zr (4 at 3.25 and 2 at 3.29 Å)", "Ru1": "8 Zr at 2.82 Å and 6 Ru at 3.25 Å", "Ru2": "4 Zr at 2.76 Å, 4 Sc at 2.83 Å and 6 Ru (1 at 3.23, 4 at 3.25 and 1 at 3.30 Å)", "Ru3": "8 Zr (4 at 2.80 and 4 at 2.85 Å) and 6 Ru (1 at 3.23 and 5 at 3.25 Å)"}, "lowest_mixture_of_other_formulas": [{"formula": "ScZr5Ru6", "space_group": "Cmmm", "share_of_atoms": 0.6, "formation_energy_eV_per_atom": -0.735, "structure_is_from": "Alexandria"}, {"formula": "ScZr3Ru4", "space_group": "R-3m", "share_of_atoms": 0.4, "formation_energy_eV_per_atom": -0.736, "structure_is_by_analogy": true}], "energy_above_that_mixture_meV_per_atom": 9}, "notes_on_the_results": {"notes": ["The relaxed crystal is itself among the listed phases, one from OQMD.", "No lower state came from starting with parallel spins."]}, "run_times": {"relaxation_and_ground_state": ["The learned potential PET-MAD, first guess at the structure, which DFT may not use (10 atoms): 17 s on 4 vCPUs (Intel Xeon).", "r²SCAN single point, 5 runs (10 atoms): from 12 s (50 k-points, spin-polarised) to 18 s (256 k-points, spin-polarised, light settings) on 4 vCPUs (AMD EPYC), summing to 77 s.", "r²SCAN relaxation, 2 runs (10 atoms): 10 s (484 k-points, 4 steps) and 11 s (256 k-points, 5 steps) on 16 vCPUs (AMD EPYC).", "r²SCAN single point with band energies (10 atoms, 288 k-points, bands at 141 k-points): 11 s on 16 vCPUs (AMD EPYC).", "Together these used 15 vCPU-minutes."]}}